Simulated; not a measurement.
{"formula": "Y2Au6Al", "space_group": "P-3m1", "property": "plasma frequency and Fermi velocity", "method": {"name": "r²SCAN", "program": "The DFT code and BoltzTraP2 26.3.1", "known_error": "In our tests on 28 metals, its plasma frequencies missed the measured ones by 13% in the median and were mostly too high, most of all in the magnets Fe and FeSn, at 1.7 and 2.6 times the measured."}, "notes": ["BoltzTraP2 interpolated the bands from 1064 irreducible k-points. The sums over the Fermi surface are at 300 K, without spin–orbit coupling. The plasma frequency is Drude's, unscreened. All electrons are taken to have one mean free path λ, which isn't calculated. Correlations that make electrons heavier are left out."], "values": {"plasma_frequency_eV": 4.95, "rms_fermi_velocity_1e5_m_per_s": 7.07, "resistivity_times_mean_free_path_1e-16_ohm_m2": 15.3, "lowest_plasma_frequency_eV": 4.84, "highest_plasma_frequency_eV": 5.18, "resistivity_times_mean_free_path_along_best_axis_1e-16_ohm_m2": 14.0, "resistivity_times_mean_free_path_along_worst_axis_1e-16_ohm_m2": 16.0}, "structure": {"cell": {"a": 6.073, "c": 5.638}, "sites": [["Y", "2d", "1/3", "2/3", 0.1588], ["Au", "6i", 0.178, 0.822, 0.6917], ["Al", "1a", 0, 0, 0]], "relaxed_in": "r²SCAN", "starting_structure": "a calculated one from the Alexandria database"}, "ground_state": {"method": "r²SCAN", "program": "dft", "energy_above_hull_meV_per_atom": 57, "magnetic_order": "none"}, "notes_on_the_results": {"notes": ["The plasma frequency is 4.84 eV in the ab plane and 5.18 along c, with a root mean square of 4.95. On their own k-mesh, these sums have 0.38 states per eV and atom at the Fermi level.", "The resistivity times λ is 16.0 × 10⁻¹⁶ Ω m² in the ab plane and 14.0 along c, with a harmonic mean of 15.3."]}, "run_times": {"this_property": ["r²SCAN single point with band energies (9 atoms, 336 k-points, bands at 62 k-points): 24 s on 4 vCPUs (AMD EPYC).", "r²SCAN single point with band energies, 6 runs (9 atoms, 336 k-points): from 13 s (bands at 162 k-points) to 25 s (bands at 320 k-points) on 16 vCPUs (AMD EPYC), summing to 1.9 min.", "BoltzTraP2, band interpolation and Boltzmann transport, 4 runs (9 atoms, 7 bands): from 11 s (162 irreducible k-points) to 14 s (1,064 irreducible k-points) on 4 vCPUs, summing to 49 s.", "Together these used 34 vCPU-minutes."]}}